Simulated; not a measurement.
{"formula": "Ce2Ni3CuSi4", "space_group": "P-4m2", "property": "relaxed structure and formation energy", "method": {"name": "r²SCAN", "program": "our DFT code", "known_error": "On alloys and other crystals with few anions or none in our tests, it missed measured formation enthalpies by 0.05 eV per atom and volumes by 1.5% on average. Its competing phases and elements may have used any of our builds. Put on one zero, their energies agreed within 0.13 meV per atom in nine of ten, but about one magnetic run in fifty ended in another state."}, "notes": ["A learned potential took the relaxation's first steps, and DFT finished it. No distortion of lower symmetry was looked for, except any that an order of spins or orbitals brings, so the crystal may be unstable against one.", "The hull is built from a list of measured and predicted phases of these elements, in the same method. Most of those were relaxed by a learned potential and then loosely by DFT, which in a few left the potential's cell as it was.", "In our tests the cohesive energies of 22 transition metals missed by 0.4 eV per atom on average, and a compound carries its elements' errors in proportion.", "The states at the Fermi level are averaged over about 0.1 eV.", "A label such as Ni1 counts that element's sites, in the structure's order.", "The formation energy is relative to fcc Ce, ferromagnetic fcc Ni, fcc Cu and diamond Si.", "Our list of phases has no other structure of this formula, so none was compared.", "r²SCAN leaves the 4f electron of trivalent Ce at the Fermi level, which can make an insulator a metal. A partly filled 4f shell has several states in r²SCAN, and a calculation can end in one that is up to 0.1 eV per atom above the lowest.", "The moment on Ce is the spin alone, without the orbital moment, which opposes the spin and is usually larger."], "caution": "Some of these results are doubtful; see the notes after them.", "values": {"formation_energy_eV_per_atom": -0.771, "energy_above_hull_meV_per_atom": 3, "cohesive_energy_eV_per_atom": 5.22, "band_gap_eV": 0.0, "states_at_fermi_level_per_eV_per_atom": 0.6, "unenhanced_sommerfeld_coefficient_mJ_per_K2_per_mol_of_atoms": 1.41, "density_g_per_cm3": 6.8, "volume_Å3_per_atom": 15.43, "magnetic_order": "antiferromagnetic", "kind_of_order_is_decided_in_this_method": true, "net_moment_μB_per_formula_unit": 0.0, "dimensions_of_bonding": 3, "is_polar": false, "nearest_neighbours_Å": {"Ni–Si": 2.32, "Cu–Si": 2.37, "Ce–Si": 3.07}, "neighbours": {"Ce": "8 Si (4 at 3.07 and 4 at 3.10 Å), 6 Ni (4 at 3.09 and 2 at 3.13 Å) and 2 Cu at 3.13 Å [1 more Si at 3.65 Å]", "Ni1": "4 Si at 2.37 Å, 4 Cu at 2.85 Å and 4 Ce at 3.13 Å", "Ni2": "5 Si (4 at 2.32 and 1 at 2.34 Å) and 4 Ce at 3.09 Å", "Cu": "4 Si at 2.37 Å, 4 Ni at 2.85 Å and 4 Ce at 3.13 Å", "Si1 and Si2": "4 Ni at 2.32 Å, 4 Si at 2.85 Å and 4 Ce at 3.10 Å", "Si3": "3 Ni (1 at 2.34 and 2 at 2.37 Å), 2 Cu at 2.37 Å and 4 Ce at 3.07 Å [1 more Ce at 3.65 Å]"}, "shortest_distances_of_other_pairs_Å": {"Ni–Ni": 3.67}, "lowest_mixture_of_other_formulas": [{"formula": "CeNi2Si2", "space_group": "P4/nmm", "share_of_atoms": 0.5, "formation_energy_eV_per_atom": -0.823, "structure_is_by_analogy": true}, {"formula": "CeNiCuSi2", "space_group": "P4/nmm", "share_of_atoms": 0.5, "formation_energy_eV_per_atom": -0.725, "structure_is_by_analogy": true}], "energy_above_that_mixture_meV_per_atom": 3}, "structure": {"cell": {"a": 4.03, "c": 9.502}, "sites": [["Ce", "2g", 0, 0.5, 0.2518], ["Ni", "1a", 0, 0, 0], ["Ni", "2g", 0, 0.5, 0.6214], ["Cu", "1b", 0.5, 0.5, 0], ["Si", "1c", 0.5, 0.5, 0.5], ["Si", "1d", 0, 0, 0.5], ["Si", "2g", 0, 0.5, 0.8679]], "relaxed_in": "r²SCAN", "before_relaxation": {"source": "a calculated one from the Alexandria database", "space_group": "P-4m2", "cell": {"a": 4.04, "c": 9.538}, "sites": [["Ce", "2g", 0, 0.5, 0.251], ["Ni", "1a", 0, 0, 0], ["Ni", "2g", 0, 0.5, 0.6219], ["Cu", "1b", 0.5, 0.5, 0], ["Si", "1c", 0.5, 0.5, 0.5], ["Si", "1d", 0, 0, 0.5], ["Si", "2g", 0, 0.5, 0.8665]]}}, "repeats": [{"of": "relaxation and ground state", "report": ["VASP relaxed Ce₂Ni₃CuSi₄ again in r²SCAN, from our DFT code's structure and magnetic order, with VASP's own PAW files and energies of the elements. Our DFT code's values are in brackets.", "It has space group P-4m2, with a = 4.036 Å (4.030 Å), c = 9.498 Å (9.502 Å), and no atom shifted by more than 0.004 Å within the cell.", "Formation energy: −0.771 eV per atom (−0.771).", "Volume: 15.47 Å³ per atom (15.43).", "Gap: 0.00 eV (0.00).", "Largest site moment: 0.60 μB (0.54).", "The repeat ended in the magnetic order that it was started in.", "The repeat started only from the ground state's magnetic order, so it doesn't test which order is lowest."], "run_times": {"this_calculation": ["The learned potential PET-OMat, finite-difference Hessian to precondition DFT's relaxation (20 atoms): 8 s on 4 vCPUs (AMD EPYC)."]}}], "notes_on_the_results": {"notes": ["The CeNi₂Si₂ in the mixture lies 16 meV per atom below a measured form, which is in space group I4/mmm (COD 1526699).", "Only some starts reach its moments, and DFT often gives such a metal moments that the real one lacks, so this one's may not be real."]}, "run_times": {"relaxation_and_ground_state": ["The learned potential PET-OMat, first guess at the structure, which DFT may not use (10 atoms): 7 s on 4 vCPUs (Intel Xeon).", "Our DFT code, r²SCAN single point, 11 runs: from 5 s (10 atoms, 216 k-points, light settings) to 28 s (20 atoms, 100 k-points, spin-polarised, light settings) on 4 vCPUs (AMD EPYC), summing to 2.3 min.", "Our DFT code, r²SCAN single point, 4 runs (spin-polarised): from 34 s (20 atoms, 108 k-points, light settings) to 78 s (20 atoms, 288 k-points) on 16 vCPUs (Intel Xeon), summing to 3.3 min.", "Our DFT code, r²SCAN relaxation, 2 runs (10 atoms, 256 k-points): 13 s (4 steps) and 14 s (5 steps) on 4 vCPUs (AMD EPYC).", "Our DFT code, r²SCAN relaxation (20 atoms, 128 k-points, spin-polarised, 5 steps): 74 s on 16 vCPUs (Intel Xeon).", "Our DFT code, r²SCAN single point with band energies (20 atoms, 288 k-points, bands at 143 k-points, spin-polarised): 58 s on 16 vCPUs (AMD EPYC).", "Together these used 1.7 vCPU-hours."]}}